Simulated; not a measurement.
{"formula": "Eu3PbN", "space_group": "Pm-3m", "property": "plasma frequency and Fermi velocity", "method": {"name": "r²SCAN+rVV10", "program": "The DFT code and BoltzTraP2 26.3.1", "known_error": "In our tests on 28 metals, its plasma frequencies missed the measured ones by 13% in the median and were mostly too high, most of all in the magnets Fe and FeSn, at 1.7 and 2.6 times the measured."}, "notes": ["BoltzTraP2 interpolated the bands from 84 irreducible k-points. The sums over the Fermi surface are at 300 K, without spin–orbit coupling. The plasma frequency is Drude's, unscreened. All electrons are taken to have one mean free path λ, which isn't calculated. Correlations that make electrons heavier are left out.", "These are the figures of the magnetic order that is given, and can change much with that order.", "The remaining notes are on the crystal's structure and ground state.", "r²SCAN puts Eu's filled 4f levels too high, which narrows the gap of a compound of divalent Eu or closes it, and its volume can be 5% too small. It also binds trivalent Eu too weakly, by about 0.6 eV for each Eu atom beyond its usual error, in our test against measurement."], "caution": "The crystal's structure or ground state is in some doubt; see the notes after the results.", "structure": {"cell": {"a": 5.015}, "sites": [["Eu", "3c", 0, 0.5, 0.5], ["Pb", "1a", 0, 0, 0], ["N", "1b", 0.5, 0.5, 0.5]], "relaxed_in": "r²SCAN+rVV10", "starting_structure": "a calculated one, made by putting other elements into a structure from the Materials Project or the Crystallography Open Database and relaxing it with the learned potential PET-OMat"}, "values": {"plasma_frequency_eV": 1.92, "rms_fermi_velocity_1e5_m_per_s": 1.39, "resistivity_times_mean_free_path_1e-16_ohm_m2": 24.4, "spin_polarisation_of_current_percent": 17}, "ground_state": {"method": "r²SCAN+rVV10", "program": "dft", "energy_above_hull_meV_per_atom": 0, "magnetic_order": "ferromagnetic"}, "notes_on_the_results": {"notes": ["The mean plasma frequency is 1.46 eV for the majority spin and 1.23 eV for the minority spin, which add in squares. In these sums the two spins have 1.80 and 0.05 states per eV and atom, with root-mean-square velocities of 1.07 and 5.69 × 10⁵ m/s. With one relaxation time, the current's spin polarisation is 17%, in favour of the majority spin.", "The remaining notes are on the crystal's structure and ground state.", "Spin–orbit coupling takes the ground state's density of states at the Fermi level from 1.89 to 2.52 per eV per atom. So large a change may come from a sharp peak, and is then unreliable.", "r²SCAN+rVV10 can choose the wrong magnetic order in a metal."]}, "run_times": {"this_property": ["r²SCAN+rVV10 single point with band energies (5 atoms, 1,024 k-points, bands at 35 k-points, spin-polarised): 36 s on 4 vCPUs (Intel Xeon).", "r²SCAN+rVV10 single point with band energies, 2 runs (5 atoms, 1,024 k-points, spin-polarised): 17 s (bands at 84 k-points) and 23 s (bands at 320 k-points) on 16 vCPUs (Intel Xeon).", "BoltzTraP2, band interpolation and Boltzmann transport, 2 runs (5 atoms, 23 bands): 14 s (35 irreducible k-points) and 15 s (84 irreducible k-points) on 4 vCPUs (AMD EPYC).", "Together these used 15 vCPU-minutes."]}}